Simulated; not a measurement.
{"formula": "RbUO3", "space_group": "Pm-3m", "property": "electronic permittivity and Born charges", "method": {"name": "HSE06 perturbation theory, with the ions held, on the structure from r²SCAN+U (U = 1 eV on uranium), in its magnetic order", "program": "dft", "known_error": "In our tests of HSE06 on 15 magnetic insulators, beside four in which it gave no value or didn't finish, the electronic permittivity was typically 6% from the measured one, and no crystal's mean error was much over 10%, except in two compounds of Eu, whose values were 20 and 51% too high."}, "notes": ["The indices and the reflectance, at normal incidence, hold well below the gap and above the vibrations, and the polarisability is by Clausius and Mossotti's relation.", "Tensors have x along a and y in the plane of a and b, and a Born tensor is that of the atom at its site's listed position, with a row for each direction of the field.", "The structure's stability wasn't tested in HSE06.", "The values leave out spin–orbit coupling.", "The remaining notes are on the crystal's structure and ground state.", "The ground state's moments on uranium are the spins alone, without the orbital moments that spin–orbit coupling brings. The real moments on uranium, and their order, may be quite different, or they may vanish.", "In our tests on UO₂, CeO₂ and CeF₃, the gap in r²SCAN+U was about 1 to 3 eV too narrow (against the measured gaps in Chen and Kaltsoyannis, J. Phys. Chem. C 126, 11426, 2022; Lukens et al., Chemical Science, 2023; and Itoh et al., Journal of Luminescence, 2009).", "With spin–orbit coupling a gap in r²SCAN+U is usually too narrow, so it needn't be nearer the real one than the gap without.", "r²SCAN+U can choose the wrong magnetic order, or give one to a crystal that really has none."], "values": {"electronic_permittivity": 4.26, "refractive_index": 2.06, "principal_refractive_indices": [2.065, 2.065, 2.065], "birefringence": 0.0, "reflectance_below_the_gap": 0.121, "electronic_polarisability_Å3_per_formula_unit": 10.1, "electronic_permittivity_tensor": [[4.26, 0, 0], [0, 4.26, 0], [0, 0, 4.26]], "born_charges_e": [{"site": "Rb", "mean": 1.24}, {"site": "U", "mean": 7.0}, {"site": "O", "mean": -2.75, "tensor": [[-5.94, 0, 0], [0, -1.15, 0], [0, 0, -1.15]]}]}, "structure": {"cell": {"a": 4.336}, "sites": [["Rb", "1a", 0, 0, 0], ["U", "1b", 0.5, 0.5, 0.5], ["O", "3c", 0, 0.5, 0.5]], "relaxed_in": "r²SCAN+U (U = 1 eV on uranium)", "starting_structure": "a measured one from the Crystallography Open Database"}, "ground_state": {"method": "r²SCAN+U", "program": "dft", "energy_above_hull_meV_per_atom": 0, "magnetic_order": "antiferromagnetic"}, "run_times": {"this_property": ["HSE06 single point (10 atoms, 3×3×3 k-mesh, spin-polarised): 14 s on 16 vCPUs (AMD EPYC).", "HSE06 DFPT permittivity and Born charges with their ground state (10 atoms, 3×3×3 k-mesh, spin-polarised): 95 s on 16 vCPUs (Intel Xeon).", "Together these used 29 vCPU-minutes."]}}